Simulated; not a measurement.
{"formula": "MgSbF6", "space_group": "R-3", "property": "lattice thermal conductivity", "of": {"temperature_K": 300}, "method": {"name": "the phonons' Boltzmann equation with three-phonon, four-phonon and isotope scattering but none by spins, and wave-like tunnelling between branches, on forces from r²SCAN", "program": "The DFT code, phono3py 4.13 and FourPhonon 1.3, with our own scripts for the force constants", "known_error": "In our tests near 300 K, some in PBEsol, crystals that were too anharmonic for this method or had imaginary modes came out at 0.3 to 4 times the measured value."}, "notes": ["The crystal is taken as perfectly ordered, and any mixing of its elements on one kind of site, as in a solid solution, would usually lower the conductivity, and greatly if their masses differ widely.", "Wavevectors q are in the reciprocal axes of the conventional cell.", "The values leave out spin–orbit coupling.", "The remaining notes are on the crystal's structure and ground state.", "r²SCAN can choose the wrong magnetic order, or give one to a crystal that really has none."], "caution": "Some of these results are doubtful; see the notes after them.", "structure": {"cell": {"a": 5.231, "c": 14.037}, "sites": [["Mg", "3a", 0, 0, 0], ["Sb", "3b", 0, 0, 0.5], ["F", "18f", 0.0051, 0.3812, 0.749]], "relaxed_in": "r²SCAN", "starting_structure": "a calculated one from the Materials Project"}, "values": {"conductivity_W_per_m_K": null}, "ground_state": {"method": "r²SCAN", "program": "dft", "energy_above_hull_meV_per_atom": 132, "magnetic_order": "antiferromagnetic"}, "notes_on_the_results": {"notes": ["The conductivity isn't settled, since at 300 K the calculated widths of its phonons are on average 9.0% of their frequencies, and we trust this perturbation theory only up to 8%. The fitted force constants give no imaginary phonon.", "The solution itself came to 1.69 W/(m K), as a mean over directions. That and the figures below may be far off, and count as no values. In our tests, crystals that were too anharmonic mostly came out at 0.4 to 0.9 times their measured conductivities, but CuI at 4 times. The force constants were fitted to the forces in 78 randomly displaced supercells, without the long-range forces of Born charges, which couldn't be calculated.", "By direction, the solution came to 1.50 W/(m K) in the plane of a and b, and 2.08 along c.", "The forces are those of the antiferromagnetic state that was calculated, at 0 K. Its spins then have less symmetry than the crystal, so the fit averages the force constants over their domains, and misses the harmonic forces by 5.9%. Heat that the spins carry is left out, and so is their scattering of phonons. That scattering would lower the lattice's part, above all where the spins are disordered. In our test at 300 K, MnF₂, MnO and MnTe, and NiO and Fe₂O₃ with a U, came out at 0.7 to 1.4 times their measured conductivities, but Cr₂O₃ at 3.4 times.", "The heat capacity is 2.60 MJ/(m³ K). In displacements as large as classical thermal motion's, the cubic forces are 25% of the harmonic ones. The strongest bonds set that figure, which says little of a loosely held atom. Over all the modes, most of which carry little heat, the phonons' widths are on average 9.0% of their frequencies. Four-phonon collisions make 9% of the scattering of those that carry the heat.", "Half of the heat is carried by phonons below 51 cm⁻¹, and nine tenths below 294, in a spectrum that reaches 545 and whose widest gap runs from 468 to 522. Half is carried by free paths of over 5.9 nm, in modes that hold 1.1% of the heat capacity. Half is carried by phonons that are faster than 2.7 km/s, and half by those that live longer than 2.1 ps. These medians follow whichever modes still carry the heat, so more scattering can raise them.", "By frequency, in steps of 50 cm⁻¹ from zero, the shares of the heat are 50, 23, 6, 7, 4, 1, 3 and 4%, with 3% above 400. By branch, counted from the lowest at each wavevector, the first 6 carry 23, 29, 20, 1, 1 and 1%, and the other 18 together 24%.", "These are the 8 modes with the largest shares of the heat on this mesh of 1,089 wavevectors, each with its number of equivalent wavevectors, its frequency, speed and lifetime, and their joint share: branch 3 at q = (1/11, 0, 0), ×6, 27 cm⁻¹, 4.7 km/s, 9.8 ps, 6.1%; branch 2 at q = (1/11, 0, 0), ×6, 19 cm⁻¹, 3.5 km/s, 14 ps, 4.8%; branch 1 at q = (1/11, 0, 0), ×6, 18 cm⁻¹, 3.4 km/s, 14 ps, 4.6%; branch 2 at q = (0, 1/11, 1/3), ×6, 24 cm⁻¹, 3.1 km/s, 8.3 ps, 2.3%; branch 2 at q = (2/11, −1/11, 1/3), ×6, 37 cm⁻¹, 3.7 km/s, 6.4 ps, 1.9%; branch 2 at q = (2/11, 0, 0), ×6, 37 cm⁻¹, 3.4 km/s, 6.9 ps, 1.7%; branch 3 at q = (1/11, 0, 1/3), ×6, 43 cm⁻¹, 3.8 km/s, 4.0 ps, 1.7%; branch 2 at q = (1/11, 0, 1/3), ×6, 39 cm⁻¹, 3.4 km/s, 4.6 ps, 1.5%. The modes nearest Γ also stand for the longer waves that the mesh misses, so their shares, and those of the lowest frequencies, depend on the mesh.", "It would be 7% higher without four-phonon scattering, the same with one isotope of each element, and 1% lower by relaxation times, which treat every collision as resisting the flow. Tunnelling between modes gives 29% of it, or 0.50 W/(m K), which is left out of the shares of the heat above. Our own correction for the longest sound waves, which phono3py's mesh samples poorly, gives 8% of the conductivity. In grains of 100 nm, whose walls scatter every phonon, it is 1.54 W/(m K), or 91% as much. That includes 0.50 W/(m K) of tunnelling, which was calculated again with the walls' scattering added to the modes' widths. Of the heat in those grains, tunnelling aside, half is carried below 55 cm⁻¹ and nine tenths below 314, and the lowest three branches carry 68%. With tunnelling, the conductivity within such a grain is 1.38 W/(m K) along a, 1.38 along b and 1.87 along c. Tunnelling isn't calculated again for the mean values without four-phonon scattering and with one isotope of each element, but is held at 0.50 W/(m K).", "By the fitted force constants, the lowest optical mode at Γ is 115 cm⁻¹, with 100% of its kinetic energy on F; and the lowest mode of the waves that double the cell, at q = (0, 1/2, 1), is 50 cm⁻¹, with 56% of its kinetic energy on Sb and 35% on F. A mode can be low because its atoms are heavy, so these shares needn't show which atom is held most loosely.", "At 300 K its phonons are strongly damped. Heat then also shifts their frequencies, which is left out, and can change the value by a third or more.", "A separate calculation of its harmonic spectrum, by frozen waves, found no imaginary mode at its own wavevectors.", "The remaining notes are on the crystal's structure and ground state.", "In r²SCAN, a gap as narrow as this crystal's is often half the real one, or less.", "By the formula's charges, its Sb has a partly filled s shell, so in the real crystal those ions may split into two valences, and have no moments. In our tests the lowest forms of BaBiO₃, SrBiO₃ and BiO₂ had two Bi sites and no moments."]}, "run_times": {"this_property": ["Drawing of randomly displaced supercells: 2 s on 4 vCPUs (AMD EPYC).", "r²SCAN single point, 88 runs (spin-polarised): from 41 s (64 atoms, 18 k-points) to 4.1 min (80 atoms, 30 k-points) on 16 vCPUs, summing to 2.6 h.", "PBEsol single point (16 atoms, 48 k-points, spin-polarised): 18 s on 4 vCPUs (Intel Xeon).", "PBEsol single point (16 atoms, 392 k-points, spin-polarised): 25 s on 16 vCPUs (Intel Xeon).", "PBEsol relaxation (16 atoms, 168 k-points, spin-polarised, 7 steps): 46 s on 16 vCPUs (Intel Xeon).", "PBEsol single point with band energies, 2 runs (16 atoms, 392 k-points, spin-polarised): 27 s (bands at 29 k-points) and 51 s (bands at 454 k-points) on 16 vCPUs (Intel Xeon).", "phono3py and FourPhonon, phonon Boltzmann transport with three-phonon scattering and randomly sampled four-phonon processes, after a fit of force constants to given forces (8 atoms, 1,089 three-phonon q-points): 2.7 min on 16 vCPUs (Intel Xeon).", "Together these used 43 vCPU-hours."]}}